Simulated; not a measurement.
{"formula": "VMnFe6", "space_group": "Pm-3", "property": "relaxed structure and formation energy", "method": {"name": "r²SCAN", "program": "dft", "known_error": "On magnetic metals in our tests, it missed measured formation enthalpies by 0.08 eV per atom and volumes by 2% on average. Its competing phases and elements may have used any of our builds. Put on one zero, their energies agreed within 0.13 meV per atom in nine of ten, but about one magnetic run in fifty ended in another state."}, "notes": ["A learned potential took the relaxation's first steps, and DFT finished it. No distortion of lower symmetry was looked for, except any that an order of spins or orbitals brings, so the crystal may be unstable against one.", "The hull is built from a list of measured and predicted phases of these elements, in the same method. Most of those were relaxed by a learned potential and then loosely by DFT, which in a few left the potential's cell as it was.", "In our tests the cohesive energies of 22 transition metals missed by 0.4 eV per atom on average, and a compound carries its elements' errors in proportion.", "The states at the Fermi level are averaged over about 0.1 eV.", "The formation energy is relative to bcc V, antiferromagnetic δ-Mn (lower in r²SCAN than its usual form) and ferromagnetic bcc Fe.", "Our list of phases has no other structure of this formula, so none was compared.", "r²SCAN puts the magnetic metals Cr, Fe and Co too low in energy beside many of their compounds, so one that has been made can seem unstable, most of all where that element is among its competing phases. In our tests, the formation energies of CoSb, Co₂P, Zr₂Co, HfCo₂, FeGe, FeSi and Cr₃Si lay about 0.1 to 0.2 eV per atom above measured ones, but those of Pt's alloys with Cr or Fe (CrPt₃, FePt, FePt₃ and Fe₃Pt) lay about as far below.", "r²SCAN can give a metal moments that are too large, or that the real one lacks, and can choose the wrong order."], "structure": {"cell": {"a": 4.608}, "sites": [["V", "1a", 0, 0, 0], ["Mn", "1b", 0.5, 0.5, 0.5], ["Fe", "6f", 0.2509, 0, 0.5]], "relaxed_in": "r²SCAN", "before_relaxation": {"source": "a calculated one from the Alexandria database", "space_group": "Pm-3", "cell": {"a": 4.547}, "sites": [["V", "1a", 0, 0, 0], ["Mn", "1b", 0.5, 0.5, 0.5], ["Fe", "6f", 0.2521, 0, 0.5]]}}, "values": {"formation_energy_eV_per_atom": 0.041, "energy_above_hull_meV_per_atom": 118, "cohesive_energy_eV_per_atom": 4.44, "band_gap_eV": 0.0, "states_at_fermi_level_per_eV_per_atom": 0.57, "unenhanced_sommerfeld_coefficient_mJ_per_K2_per_mol_of_atoms": 1.35, "density_g_per_cm3": 7.49, "volume_Å3_per_atom": 12.23, "magnetic_order": "ferrimagnetic", "kind_of_order_is_decided_in_this_method": true, "net_moment_μB_per_formula_unit": 11.21, "dimensions_of_bonding": 3, "is_polar": false, "nearest_neighbours_Å": {"Fe–Fe": 2.3, "Mn–Fe": 2.57, "V–Fe": 2.58}, "neighbours": {"V": "12 Fe at 2.58 Å [icosahedron]", "Mn": "12 Fe at 2.57 Å [icosahedron]", "Fe": "10 Fe (1 at 2.30, 1 at 2.31 and 8 at 2.82 Å), 2 Mn at 2.57 Å and 2 V at 2.58 Å"}, "shortest_distances_of_other_pairs_Å": {"V–Mn": 3.99}, "lowest_mixture_of_other_formulas": [{"formula": "VFe7", "space_group": "I4/mmm", "share_of_atoms": 0.857, "formation_energy_eV_per_atom": -0.08, "structure_is_from": "our own calculations"}, {"formula": "Mn", "share_of_atoms": 0.089}, {"formula": "VMn2", "space_group": "I4/mmm", "share_of_atoms": 0.054, "formation_energy_eV_per_atom": -0.161, "structure_is_by_analogy": true}], "energy_above_that_mixture_meV_per_atom": 118}, "run_times": {"relaxation_and_ground_state": ["The learned potential PET-OMat, first guess at the structure, which DFT may not use (8 atoms): 16 s on 4 vCPUs (AMD EPYC).", "r²SCAN single point (8 atoms, 5×5×5 k-mesh, spin-polarised): 14 s on 4 vCPUs (AMD EPYC).", "r²SCAN relaxation, 3 runs (8 atoms, 432 k-points, spin-polarised): from 10 s (6 steps) to 20 s (8 steps) on 16 vCPUs (AMD EPYC), summing to 42 s.", "r²SCAN single point, 17 runs (8 atoms, spin-polarised): from 10 s to 79 s (both of those: 432 k-points, light settings) on 4 vCPUs (AMD EPYC), summing to 8.9 min.", "r²SCAN single point, 6 runs (spin-polarised, light settings): from 11 s to 36 s (both of those: 8 atoms, 432 k-points) on 16 vCPUs (AMD EPYC), summing to 2.0 min.", "r²SCAN single point with band energies (8 atoms, 1,024 k-points, bands at 121 k-points, spin-polarised): 11 s on 16 vCPUs (AMD EPYC).", "Together these used 84 vCPU-minutes."]}}